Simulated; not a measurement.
{"formula": "MgTiPdIn", "space_group": "P4mm", "property": "plasma frequency and Fermi velocity", "method": {"name": "r²SCAN", "program": "The DFT code and BoltzTraP2 26.3.1", "known_error": "In our tests on 28 metals, its plasma frequencies missed the measured ones by 13% in the median and were mostly too high, most of all in the magnets Fe and FeSn, at 1.7 and 2.6 times the measured."}, "notes": ["BoltzTraP2 interpolated the bands from 252 irreducible k-points. The sums over the Fermi surface are at 300 K, without spin–orbit coupling. The plasma frequency is Drude's, unscreened. All electrons are taken to have one mean free path λ, which isn't calculated. Correlations that make electrons heavier are left out.", "These are the figures of the magnetic order that is given, and can change much with that order.", "The remaining notes are on the crystal's structure and ground state.", "r²SCAN can give a metal moments that are too large, or that the real one lacks, and can choose the wrong order."], "caution": "The crystal's structure or ground state is in some doubt; see the notes after the results.", "values": {"plasma_frequency_eV": 4.38, "rms_fermi_velocity_1e5_m_per_s": 4.82, "resistivity_times_mean_free_path_1e-16_ohm_m2": 13.6, "lowest_plasma_frequency_eV": 3.97, "highest_plasma_frequency_eV": 4.58, "resistivity_times_mean_free_path_along_best_axis_1e-16_ohm_m2": 12.1, "resistivity_times_mean_free_path_along_worst_axis_1e-16_ohm_m2": 18.2, "spin_polarisation_of_current_percent": -19}, "structure": {"cell": {"a": 3.059, "c": 7.768}, "sites": [["Mg", "1a", 0, 0, 0], ["Ti", "1a", 0, 0, 0.429], ["Pd", "1b", 0.5, 0.5, 0.2167], ["In", "1b", 0.5, 0.5, 0.7004]], "relaxed_in": "r²SCAN", "starting_structure": "a calculated one from the Alexandria database"}, "ground_state": {"method": "r²SCAN", "program": "dft", "energy_above_hull_meV_per_atom": 66, "magnetic_order": "ferromagnetic", "kind_of_order_is_decided_in_this_method": false}, "notes_on_the_results": {"notes": ["The plasma frequency is 4.58 eV in the ab plane and 3.97 along c, with a root mean square of 4.38.", "The resistivity times λ is 12.1 × 10⁻¹⁶ Ω m² in the ab plane and 18.2 along c, with a harmonic mean of 13.6.", "The mean plasma frequency is 2.79 eV for the majority spin and 3.39 eV for the minority spin, which add in squares. In these sums the two spins have 0.34 and 0.23 states per eV and atom, with root-mean-square velocities of 3.97 and 5.84 × 10⁵ m/s. With one relaxation time, the current's spin polarisation is 19%, in favour of the minority spin.", "The remaining notes are on the crystal's structure and ground state.", "The magnetic order is undecided, since the lowest states are too close to rank with confidence."]}, "run_times": {"this_property": ["r²SCAN single point with band energies, 3 runs (4 atoms, 3,072 k-points, spin-polarised): from 9 s (bands at 252 k-points) to 18 s (bands at 320 k-points) on 16 vCPUs (AMD EPYC), summing to 38 s.", "BoltzTraP2, band interpolation and Boltzmann transport, 2 runs (4 atoms, 6 bands): 20 s (252 irreducible k-points) and 24 s (105 irreducible k-points) on 4 vCPUs (Intel Xeon).", "Together these used 13 vCPU-minutes."]}}